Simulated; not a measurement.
{"formula": "Ca3IBr5", "space_group": "Cmmm", "property": "relaxed structure and formation energy", "method": {"name": "r²SCAN+rVV10", "program": "dft"}, "notes": ["A learned potential took the relaxation's first steps, and DFT finished it. No distortion of lower symmetry was looked for, except any that an order of spins or orbitals brings, so the crystal may be unstable against one.", "The values with spin–orbit coupling rest on a further run, with no atom moved. All the others leave it out.", "The hull is built from a list of measured and predicted phases of these elements, in the same method. Most of those were relaxed by a learned potential and then loosely by DFT, which in a few left the potential's cell as it was.", "A label such as Ca1 counts that element's sites, in the structure's order.", "The formation energy is relative to fcc Ca, solid I₂ and solid Br₂.", "Our list of phases has no other structure of this formula, so none was compared.", "The gap of a halide in r²SCAN+rVV10 is typically 25 to 35% too narrow, by our tests.", "With spin–orbit coupling a gap in r²SCAN+rVV10 is usually too narrow, so it needn't be nearer the real one than the gap without."], "structure": {"cell": {"a": 9.512, "b": 29.643, "c": 4.386}, "sites": [["Ca", "2a", 0, 0, 0], ["Ca", "2c", 0.5, 0, 0.5], ["Ca", "4i", 0, 0.3368, 0], ["Ca", "4j", 0, 0.1763, 0.5], ["I", "4i", 0, 0.1033, 0], ["Br", "4h", 0.1984, 0, 0.5], ["Br", "4i", 0, 0.2384, 0], ["Br", "4i", 0, 0.435, 0], ["Br", "8q", 0.1968, 0.3316, 0.5]], "relaxed_in": "r²SCAN+rVV10", "before_relaxation": {"source": "a calculated one from the Alexandria database", "space_group": "Cmmm", "cell": {"a": 9.673, "b": 30.065, "c": 4.449}, "sites": [["Ca", "2a", 0, 0, 0], ["Ca", "2c", 0.5, 0, 0.5], ["Ca", "4i", 0, 0.3365, 0], ["Ca", "4j", 0, 0.1757, 0.5], ["I", "4i", 0, 0.1035, 0], ["Br", "4h", 0.1971, 0, 0.5], ["Br", "4i", 0, 0.2375, 0], ["Br", "4i", 0, 0.4354, 0], ["Br", "8q", 0.1954, 0.332, 0.5]]}}, "values": {"formation_energy_eV_per_atom": -2.2, "energy_above_hull_meV_per_atom": 24, "cohesive_energy_eV_per_atom": 3.92, "band_gap_eV": 4.47, "gap_is_direct": true, "least_direct_gap_eV": 4.47, "density_g_per_cm3": 3.47, "volume_Å3_per_atom": 34.35, "magnetic_order": "none", "formation_energy_with_spin_orbit_eV_per_atom": -2.193, "band_gap_with_spin_orbit_eV": 4.33, "least_direct_gap_with_spin_orbit_eV": 4.33, "dimensions_of_bonding": 3, "is_polar": false, "nearest_neighbours_Å": {"Ca–Br": 2.86, "Ca–I": 3.06}, "neighbours": {"Ca1 and Ca4": "4 Br at 2.86 to 2.89 Å and 2 I at 3.06 to 3.08 Å [CaBr₄I₂ octahedron, angles 81 to 100°]", "Ca2 and Ca3": "6 Br at 2.87 to 2.92 Å [CaBr₆ octahedron, angles 81 to 99°]", "I": "3 Ca (1 at 3.06 and 2 at 3.08 Å)", "Br1, Br2 and Br4": "3 Ca at 2.86 to 2.92 Å", "Br3": "3 Ca (1 at 2.91 and 2 at 2.92 Å)"}, "lowest_mixture_of_other_formulas": [{"formula": "CaBr2", "space_group": "R-3m", "share_of_atoms": 0.833, "formation_energy_eV_per_atom": -2.298, "structure_is_from": "Alexandria"}, {"formula": "CaI2", "space_group": "P-3m1", "share_of_atoms": 0.167, "formation_energy_eV_per_atom": -1.849, "structure_is_from": "the Materials Project"}], "energy_above_that_mixture_meV_per_atom": 24}, "notes_on_the_results": {"notes": ["Through their 2 I and 4 Br, Ca1 and Ca4 each share edges with 2 Ca, and corners with 8 Ca (Ca–Br/I–Ca 130 to 135°). Through their 6 Br, Ca2 and Ca3 each share edges with 2 Ca, and corners with 8 Ca (Ca–Br–Ca 130 to 131°).", "The CaBr₂ in the mixture lies 7 meV per atom below a measured form, which is in space group Pnnm (COD 4031227).", "The relaxed crystal is itself among the listed phases, one from Alexandria.", "No moments survive from a start with parallel spins.", "The band gap is direct, at Γ."], "on_the_method": {"known_error": "On compounds with a large volume per atom in our tests, it missed measured formation enthalpies by 0.06 eV per atom and volumes by 1.7% on average. Its competing phases and elements may have used any of our builds. Put on one zero, their energies agreed within 0.13 meV per atom in nine of ten, but about one magnetic run in fifty ended in another state."}}, "run_times": {"relaxation_and_ground_state": ["The learned potential PET-MAD, first guess at the structure, which DFT may not use (18 atoms): 11 s on 4 vCPUs (AMD EPYC).", "r²SCAN+rVV10 single point, 2 runs (18 atoms): 18 s (15 k-points) and 36 s (18 k-points, spin-polarised) on 4 vCPUs (Intel Xeon).", "r²SCAN+rVV10 single point (18 atoms, 80 k-points): 10 s on 16 vCPUs (Intel Xeon).", "r²SCAN+rVV10 relaxation (18 atoms, 18 k-points, 5 steps): 8 s on 16 vCPUs (AMD EPYC).", "r²SCAN+rVV10 single point with band energies (18 atoms, 18 k-points, bands at 36 k-points): 17 s on 16 vCPUs (Intel Xeon).", "r²SCAN+rVV10 single point with band energies (18 atoms, 18 k-points, bands at 4 k-points): 24 s on 4 vCPUs (Intel Xeon).", "r²SCAN+rVV10+SOC single point with band energies, 2 runs (18 atoms, 15 k-points): 17 s (bands at 9 k-points) and 20 s (with a search for the band edges over many further k-points) on 16 vCPUs (Intel Xeon).", "Together these used 25 vCPU-minutes."]}}